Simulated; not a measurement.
{"formula": "NbCoRhIr", "space_group": "Pmmm", "property": "plasma frequency and Fermi velocity", "method": {"name": "r²SCAN", "program": "The DFT code and BoltzTraP2 26.3.1", "known_error": "In our tests on 28 metals, its plasma frequencies missed the measured ones by 13% in the median and were mostly too high, most of all in the magnets Fe and FeSn, at 1.7 and 2.6 times the measured."}, "notes": ["BoltzTraP2 interpolated the bands from 765 irreducible k-points. The sums over the Fermi surface are at 300 K, without spin–orbit coupling. The plasma frequency is Drude's, unscreened. All electrons are taken to have one mean free path λ, which isn't calculated. Correlations that make electrons heavier are left out.", "These are the figures of the magnetic order that is given, and can change much with that order.", "The remaining notes are on the crystal's structure and ground state.", "r²SCAN puts the magnetic metals Cr, Fe and Co too low in energy beside many of their compounds, so one that has been made can seem unstable, most of all where that element is among its competing phases.", "r²SCAN can give a metal moments that are too large, or that the real one lacks, and can choose the wrong order."], "values": {"plasma_frequency_eV": 4.17, "rms_fermi_velocity_1e5_m_per_s": 4.12, "resistivity_times_mean_free_path_1e-16_ohm_m2": 13.0, "lowest_plasma_frequency_eV": 3.51, "highest_plasma_frequency_eV": 4.76, "resistivity_times_mean_free_path_along_best_axis_1e-16_ohm_m2": 9.66, "resistivity_times_mean_free_path_along_worst_axis_1e-16_ohm_m2": 19.2}, "structure": {"cell": {"a": 3.721, "b": 3.905, "c": 3.855}, "sites": [["Nb", "1a", 0, 0, 0], ["Co", "1g", 0, 0.5, 0.5], ["Rh", "1d", 0.5, 0, 0.5], ["Ir", "1f", 0.5, 0.5, 0]], "relaxed_in": "r²SCAN", "starting_structure": "a calculated one from the Alexandria database"}, "ground_state": {"method": "r²SCAN", "program": "dft", "energy_above_hull_meV_per_atom": 22, "magnetic_order": "antiferromagnetic"}, "notes_on_the_results": {"notes": ["The plasma frequency is 4.76 eV along a, 4.13 along c and 3.51 along b, with a root mean square of 4.17. On their own k-mesh, these sums have 0.55 states per eV and atom at the Fermi level.", "The resistivity times λ is 9.66 × 10⁻¹⁶ Ω m² along a, 13.3 along c and 19.2 along b, with a harmonic mean of 13.0."]}, "run_times": {"this_property": ["r²SCAN single point with band energies, 6 runs (8 atoms, 800 k-points, spin-polarised): from 14 s (bands at 124 k-points) to 31 s (bands at 320 k-points) on 16 vCPUs (AMD EPYC), summing to 2.4 min.", "BoltzTraP2, band interpolation and Boltzmann transport, 3 runs (8 atoms, 14 bands): from 7 s (124 irreducible k-points) to 13 s (765 irreducible k-points) on 4 vCPUs (Intel Xeon), summing to 30 s.", "Together these used 40 vCPU-minutes."]}}